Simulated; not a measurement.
{"formula": "Fe2Al3", "space_group": "I4/mmm", "property": "surface energy and work function", "of": {"face": "(1 0 3)", "termination": "half a plane of Al, with Fe at 0.49 Å beneath it as cut"}, "method": {"name": "r²SCAN on a slab", "program": "dft", "known_error": "In our r²SCAN tests on four faces of Fe and Ni, work functions were 0.25 to 1.0 eV too low, and Fe's mean surface energy matched measurement; other magnets' are untested."}, "notes": ["The slab was started in the crystal's magnetic order, and no other was tried at the face.", "The surface stress is rough: in our test on one face of a metal, it went from 0.8 to 1.9 N/m with the mesh and the thickness.", "The moments are sizes, for each element's outermost atoms, however deep those lie. Each is within a sphere whose radius is about 0.4 of its atom's shortest bond, so a change in that bond at the face changes the value by that alone.", "The cut leaves half of one plane on each side, and a face that ends in a whole plane can have very different values.", "The cut breaks 40.4 Fe–Al (2.43 to 2.97 Å) and 28.3 Al–Al (2.69 to 2.96 Å) bonds per nm², for the two new faces together.", "The slab is bare and stoichiometric. A learned potential (PET-OMat) chose its cut and starting positions, from which r²SCAN relaxed it. A reconstruction may have been missed, and no other thickness was tried.", "The remaining notes are on the crystal's structure and ground state.", "r²SCAN puts the magnetic metals Cr, Fe and Co too low in energy beside many of their compounds, so one that has been made can seem unstable, most of all where that element is among its competing phases.", "r²SCAN can give a metal moments that are too large, or that the real one lacks, and can choose the wrong order."], "structure": {"cell": {"a": 2.956, "c": 14.215}, "sites": [["Fe", "4e", 0, 0, 0.3987], ["Al", "2a", 0, 0, 0], ["Al", "4e", 0, 0, 0.1894]], "relaxed_in": "r²SCAN", "starting_structure": "a calculated one from the Alexandria database", "slab": {"atoms": 50, "thickness_A": 12.5, "surface_cell": {"a": 5.91, "b": 8.51, "gamma": 79.9}}}, "values": {"surface_energy_J_per_m2": 2.12, "work_function_eV": 4.28, "tensile_surface_stress_averaged_over_directions_N_per_m": 1.2, "outer_atoms_move_out_from_slab_middle_A": {"Al": -0.12}, "moment_within_spheres_of_topmost_atoms_μB": {"Fe": 2.65}, "their_moment_within_spheres_in_the_crystal_μB": {"Fe": 1.23}}, "ground_state": {"method": "r²SCAN", "program": "dft", "energy_above_hull_meV_per_atom": 56, "magnetic_order": "antiferromagnetic"}, "notes_on_the_results": {"notes": ["Another cut of this face gives 2.04 J/m², as the mean of its two sides."]}, "run_times": {"this_property": ["The learned potential PET-OMat, first guess at the structure, which DFT may not use (10 atoms): 8 s on 4 vCPUs (AMD EPYC).", "The learned potential PET-OMat, screening and relaxations of candidate slabs, 3 runs (at most 96 atoms): from 32 s (1 face) to 1.9 min (14 faces) on 16 vCPUs, summing to 3.5 min.", "r²SCAN relaxation in a fixed cell, 6 runs (spin-polarised, cell with vacuum): from 30 s (20 atoms, 81 k-points, 4 steps) to 8.2 min (50 atoms, 35 k-points, 7 steps) on 16 vCPUs (Intel Xeon), summing to 24 min.", "r²SCAN single point, 10 runs (spin-polarised): from 28 s (20 atoms, 169 k-points, cell with vacuum) to 11 min (40 atoms, 80 k-points, cell with vacuum) on 16 vCPUs (Intel Xeon), summing to 42 min.", "Together these used 18 vCPU-hours.", "These runs were for 6 cuts of its faces together."]}}